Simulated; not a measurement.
{"material": "amorphous SiO₂/largely crystalline HfO₂ with an oxide layer of 75% Dy and 25% Gd", "family": "dipole layers between amorphous silica and largely crystalline hafnia", "design": {"dopant": "Gd", "codopant": "Dy", "share": 75}, "added_cations_1e14_per_cm2": {"Dy": 5.44, "Gd": 1.81}, "method": "Learned potentials made this structure. NEP89 quenched the two films, and PET-MAD relaxed them, and then, with every mass set to 25 u, melted the middle of the stack at 5000 K, held it at 3200 K for 4.5 ps, cooled it to 1400 K in 9 ps and then to 100 K, and relaxed it. r²SCAN in VASP at 420 eV (PAW, Γ point, dipole correction) then relaxed it for up to 12 steps, towards 0.12 eV/Å. Atoms tagged 0 stayed where the potentials put them, and those tagged 2 moved as one body. A threshold shift is the vacuum step of a blank, which is the same stack with a layer of HfO₂, less this stack's. The learned potential is poor for open 4f shells, so it melted Y in place of Dy, and only the DFT relaxation tells the two apart. There Dy is trivalent, with its 4f electrons held in the core, so their levels are left out of the gap. The learned potential is poor for open 4f shells, so it melted Y in place of Gd, and only the DFT relaxation tells the two apart. There Gd is trivalent, with its 4f electrons held in the core, so their levels are left out of the gap. Our DFT code has no PAW file of Eu, Gd or Yb with 4f in the core, so VASP calculated these cells. The undoped ones are our DFT code's.", "check_against_measurements": "This method missed its check: for six elements, differences between mean shifts were 0.32 V off, where 0.25 was allowed and predicting no change gives 0.44. That supports a large change's direction, and not its size. The other quantities are unchecked. Measured with Dy alone, in other stacks: about −0.25 V from a 1 nm cap, of which an unknown share reached the interface (Van Elshocht et al., Journal of Vacuum Science and Technology B 27, 209, 2009). Measured with Gd alone, in other stacks: about −0.35 V from a cap of unknown dose, though +0.11 V without the gate's silicon overlayer (Caraveo-Frescas et al., Applied Physics Letters, 2012).", "limits": "There is no silicon channel, gate metal or fixed charge, and the layer was put at the interface by hand. The potentials have no explicit long-range electrostatics. PET-MAD's energies favour large dipoles more than r²SCAN's do, so it probably exaggerates differences between layers. The slab's free faces can set its gap. The melt's height is fixed by an assumed volume for each oxide, which the added thickness mostly repeats.", "note": "This is one small glass. Its step scatters from glass to glass by 0.6 to 1.2 V, depending on the layer, so only the mean of many is a prediction. A state's shares are of its weight inside VASP's PAW spheres, and another division would give other shares.", "caution": "Some of these results are doubtful; see the notes after them.", "zero_of_the_shifts": "The blank only adds HfO₂ to HfO₂, which should shift nothing, yet its vacuum step lies 0.26 ± 0.05 V from that of the stack with no layer, for an unknown cause. So the zero of these shifts is unsure by about that much, and those from the blank were mostly more negative than the measured ones.", "threshold_shift_of_all_cells_V": {"mean": -0.451, "standard_error": 0.075, "cells": 128, "mean_from_the_stack_with_no_layer": -0.186}, "r2SCAN": {"vacuum_step_hafnia_less_silica_eV": -1.758, "slab_gap_eV": 4.083, "highest_filled_state_shares": {"Si": 0.0, "O": 0.95, "Hf": 0.0, "Dy": 0.05, "Gd": 0.0}, "lowest_empty_state_shares": {"Si": 0.0, "O": 0.13, "Hf": 0.86, "Dy": 0.0, "Gd": 0.01}, "threshold_shift_V": -0.384, "largest_force_left_eV_per_angstrom": 0.088, "dopants": {"Dy": {"effective_coordination_number": 5.21, "oxygen_bond_angstrom": 2.267, "share_of_its_oxygens_on_Si": 0.48, "share_of_its_oxygens_on_Hf": 0.61}, "Gd": {"effective_coordination_number": 6.89, "oxygen_bond_angstrom": 2.397, "share_of_its_oxygens_on_Si": 0.15, "share_of_its_oxygens_on_Hf": 1.0}}, "Si_O_Si_bridges": 41, "oxygens_on_one_Si": 14, "O_O_bonds": 0}, "structure_from_the_learned_potentials": {"cell_angstrom": [10.5, 10.5, 29.0], "elements": "Si Si O O O Si O Si Si O O Si O O Si O O O O O O Si O O Si Si Si Si O O O Si O O O O Si O Si O O O O O Si O O O Si O O Si O Si O O Si O O O Si O Si O O O O O Si O Si O Hf O Hf O O O O O O O O O Hf Hf Hf Hf O O O O O O O Hf Hf Hf O O O O O Hf Hf O O O O Hf O Hf O O O Hf O Hf Hf O Hf O O Hf O O O O Hf Hf Hf O Hf O O O O O Hf O Hf O O O Dy O Gd O O O O O Dy Dy O O O Dy Dy Gd O O O Dy", "tags": "11010011101110000100101101000010011000100000001101111100010111110011101111111111112121212122211211222122222122221212212212121221212111212111122211111111111111111111", "positions_angstrom": [[9.03, 5.93, 15.452], [5.686, 7.489, 9.332], [6.332, 1.3, 5.017], [7.158, 4.147, 13.211], [5.314, 8.679, 8.224], [4.929, 1.329, 5.871], [3.224, 1.008, 11.96], [7.818, 4.091, 10.372], [0.328, 2.12, 12.508], [9.841, 3.925, 6.744], [6.531, 4.964, 10.813], [6.574, 1.5, 11.266], [4.994, 8.993, 13.78], [1.359, 10.039, 5.264], [8.41, 9.022, 7.211], [3.289, 8.158, 5.444], [5.456, 6.79, 6.24], [0.996, 3.171, 11.437], [3.045, 9.826, 7.456], [9.927, 9.384, 6.782], [4.392, 6.615, 9.826], [8.284, 3.799, 7.206], [2.906, 8.804, 15.345], [2.848, 2.383, 9.717], [10.483, 0.13, 5.909], [9.799, 9.781, 12.414], [7.74, 1.018, 5.791], [6.879, 6.454, 6.935], [4.402, 2.863, 5.951], [0.426, 1.409, 6.779], [9.426, 5.262, 13.997], [3.821, 6.833, 6.223], [3.861, 0.31, 5.18], [4.616, 5.124, 12.594], [9.402, 2.776, 13.102], [8.003, 7.577, 6.606], [0.567, 2.962, 7.17], [3.082, 6.84, 7.701], [1.627, 3.409, 9.925], [7.867, 2.301, 6.778], [8.279, 9.181, 8.803], [9.19, 0.723, 5.038], [6.716, 6.516, 8.554], [3.444, 5.372, 5.596], [4.472, 10.071, 8.23], [1.948, 3.514, 6.596], [9.788, 5.055, 16.59], [4.072, 10.465, 9.726], [2.856, 9.693, 5.826], [7.447, 6.102, 15.742], [7.725, 2.572, 10.94], [3.363, 5.741, 8.9], [6.548, 8.153, 10.526], [8.759, 4.288, 12.901], [8.104, 3.951, 8.797], [0.556, 2.949, 8.788], [3.469, 4.04, 6.546], [6.221, 1.244, 12.839], [7.447, 10.14, 6.573], [9.096, 8.921, 11.22], [6.188, 5.324, 12.401], [1.603, 6.395, 15.126], [4.348, 8.123, 14.987], [0.453, 8.914, 13.173], [3.98, 4.497, 8.051], [5.157, 0.792, 7.404], [2.164, 4.984, 9.765], [7.127, 0.133, 10.639], [3.794, 1.356, 10.521], [7.414, 4.981, 6.51], [7.775, 9.208, 10.317], [10.44, 0.687, 11.866], [7.618, 9.17, 19.907], [9.401, 8.059, 20.279], [7.584, 1.922, 19.668], [8.569, 10.082, 13.421], [4.006, 2.967, 14.422], [5.418, 1.157, 15.738], [9.431, 1.702, 15.831], [5.25, 2.074, 10.563], [5.876, 8.124, 20.346], [9.531, 2.756, 20.236], [2.409, 9.585, 23.974], [6.252, 0.264, 20.043], [2.406, 2.901, 22.449], [4.325, 4.029, 19.324], [5.906, 8.15, 22.455], [6.065, 10.245, 17.094], [4.157, 6.746, 21.969], [5.738, 2.805, 20.342], [9.408, 9.581, 23.979], [7.656, 9.268, 22.162], [2.406, 1.524, 23.921], [7.306, 1.172, 17.795], [4.24, 4.452, 17.223], [4.159, 0.235, 23.546], [0.937, 1.832, 15.834], [9.633, 3.875, 18.234], [2.407, 6.775, 23.924], [0.657, 9.268, 22.159], [0.66, 6.747, 21.968], [7.583, 10.059, 15.69], [0.657, 4.018, 22.156], [5.907, 2.901, 22.449], [7.658, 0.234, 23.547], [2.405, 4.333, 23.976], [7.655, 6.748, 21.968], [0.573, 9.923, 16.227], [4.156, 1.497, 21.965], [7.657, 5.484, 23.548], [0.659, 1.496, 21.963], [9.407, 2.9, 22.449], [0.242, 5.265, 19.093], [5.908, 4.329, 23.978], [4.293, 2.154, 18.375], [4.157, 5.485, 23.55], [7.658, 1.496, 21.964], [3.93, 2.574, 16.35], [0.658, 5.484, 23.547], [9.408, 6.771, 23.922], [0.849, 1.58, 19.88], [4.157, 4.019, 22.161], [2.37, 7.999, 20.32], [9.407, 8.15, 22.453], [2.902, 5.408, 19.546], [4.16, 9.271, 22.158], [9.407, 1.52, 23.918], [5.509, 5.628, 19.19], [2.408, 8.151, 22.452], [4.254, 0.846, 19.851], [0.658, 0.235, 23.545], [4.466, 9.96, 18.339], [4.165, 7.083, 19.778], [9.027, 0.236, 19.549], [5.906, 9.579, 23.983], [2.192, 0.178, 19.453], [9.408, 4.331, 23.976], [2.487, 2.679, 20.289], [0.838, 8.254, 14.98], [0.998, 7.65, 17.915], [0.589, 7.077, 19.802], [5.908, 1.519, 23.916], [7.658, 4.019, 22.159], [5.904, 6.77, 23.924], [3.124, 4.891, 13.996], [6.81, 6.707, 12.926], [2.485, 9.364, 17.6], [9.45, 7.523, 15.28], [4.325, 6.486, 15.043], [3.719, 7.304, 17.819], [1.972, 3.571, 16.178], [2.705, 0.969, 16.308], [4.237, 0.704, 13.745], [9.142, 10.426, 17.246], [7.768, 3.645, 18.529], [7.483, 8.905, 18.001], [5.553, 8.375, 16.118], [5.644, 6.22, 16.977], [7.728, 1.366, 14.494], [2.001, 5.688, 17.232], [0.326, 2.158, 17.991], [9.019, 4.708, 11.342], [1.214, 1.97, 13.853], [7.293, 8.251, 14.293]]}, "structure_after_r2SCAN": {"cell_angstrom": [10.5, 10.5, 29.0], "elements": "Si Si O O O Si O Si Si O O Si O O Si O O O O O O Si O O Si Si Si Si O O O Si O O O O Si O Si O O O O O Si O O O Si O O Si O Si O O Si O O O Si O Si O O O O O Si O Si O Hf O Hf O O O O O O O O O Hf Hf Hf Hf O O O O O O O Hf Hf Hf O O O O O Hf Hf O O O O Hf O Hf O O O Hf O Hf Hf O Hf O O Hf O O O O Hf Hf Hf O Hf O O O O O Hf O Hf O O O Dy O Gd O O O O O Dy Dy O O O Dy Dy Gd O O O Dy", "tags": "11010011101110000100101101000010011000100000001101111100010111110011101111111111112121212122211211222122222122221212212212121221212111212111122211111111111111111111", "positions_angstrom": [[9.229, 6.066, 15.458], [5.703, 7.502, 9.339], [6.332, 1.3, 5.017], [7.317, 4.265, 13.249], [5.314, 8.679, 8.224], [4.929, 1.329, 5.871], [3.343, 1.072, 11.983], [7.907, 4.135, 10.384], [0.447, 2.172, 12.521], [9.841, 3.925, 6.744], [6.657, 5.051, 10.854], [6.648, 1.548, 11.271], [5.207, 9.159, 13.805], [1.359, 10.039, 5.264], [8.41, 9.022, 7.211], [3.289, 8.158, 5.444], [5.456, 6.79, 6.24], [1.08, 3.206, 11.432], [3.045, 9.826, 7.456], [9.927, 9.384, 6.782], [4.407, 6.619, 9.83], [8.284, 3.799, 7.206], [3.087, 8.986, 15.337], [2.89, 2.4, 9.71], [10.483, 0.13, 5.909], [9.898, 9.846, 12.394], [7.74, 1.018, 5.791], [6.879, 6.454, 6.935], [4.402, 2.863, 5.951], [0.426, 1.409, 6.779], [9.594, 5.339, 14.018], [3.821, 6.833, 6.223], [3.861, 0.31, 5.18], [4.804, 5.309, 12.664], [9.535, 2.854, 13.12], [8.003, 7.577, 6.606], [0.567, 2.962, 7.17], [3.082, 6.84, 7.701], [1.655, 3.417, 9.903], [7.867, 2.301, 6.778], [8.279, 9.181, 8.803], [9.19, 0.723, 5.038], [6.716, 6.516, 8.554], [3.444, 5.372, 5.596], [4.472, 10.071, 8.23], [1.948, 3.514, 6.596], [10.0, 5.217, 16.615], [4.087, 10.484, 9.725], [2.856, 9.693, 5.826], [7.648, 6.269, 15.767], [7.802, 2.624, 10.971], [3.376, 5.751, 8.898], [6.575, 8.178, 10.524], [8.915, 4.379, 12.91], [8.104, 3.951, 8.797], [0.556, 2.949, 8.788], [3.469, 4.04, 6.546], [6.328, 1.355, 12.861], [7.447, 10.14, 6.573], [9.155, 8.977, 11.225], [6.376, 5.462, 12.44], [1.792, 6.591, 15.124], [4.534, 8.303, 15.005], [0.572, 9.01, 13.161], [3.98, 4.497, 8.051], [5.157, 0.792, 7.404], [2.166, 4.998, 9.741], [7.187, 0.163, 10.667], [3.859, 1.387, 10.513], [7.414, 4.981, 6.51], [7.812, 9.229, 10.329], [10.54, 0.753, 11.857], [7.847, 9.363, 19.928], [9.642, 8.269, 20.303], [7.818, 2.104, 19.684], [8.69, 10.175, 13.425], [4.173, 3.121, 14.446], [5.604, 1.33, 15.771], [9.615, 1.85, 15.845], [5.326, 2.088, 10.528], [6.106, 8.327, 20.367], [9.781, 2.948, 20.257], [2.654, 9.804, 23.977], [6.486, 0.465, 20.104], [2.652, 3.12, 22.451], [4.561, 4.226, 19.328], [6.152, 8.368, 22.457], [6.268, 10.426, 17.108], [4.402, 6.965, 21.971], [5.967, 3.01, 20.346], [9.654, 9.8, 23.981], [7.902, 9.487, 22.164], [2.652, 1.743, 23.924], [7.478, 1.346, 17.836], [4.434, 4.628, 17.237], [4.404, 0.454, 23.548], [1.115, 1.969, 15.843], [9.874, 4.057, 18.271], [2.653, 6.994, 23.926], [0.902, 9.487, 22.161], [0.905, 6.966, 21.97], [7.777, 10.23, 15.723], [0.902, 4.237, 22.158], [6.152, 3.12, 22.451], [7.904, 0.453, 23.55], [2.65, 4.552, 23.978], [7.901, 6.967, 21.97], [0.755, 10.099, 16.211], [4.401, 1.716, 21.967], [7.903, 5.703, 23.55], [0.905, 1.715, 21.965], [9.653, 3.119, 22.451], [0.479, 5.462, 19.117], [6.154, 4.548, 23.98], [4.497, 2.345, 18.391], [4.402, 5.704, 23.552], [7.904, 1.715, 21.966], [4.108, 2.737, 16.378], [0.903, 5.703, 23.549], [9.653, 6.99, 23.924], [1.111, 1.809, 19.897], [4.403, 4.238, 22.163], [2.608, 8.193, 20.332], [9.653, 8.369, 22.455], [3.159, 5.605, 19.6], [4.406, 9.49, 22.16], [9.653, 1.739, 23.92], [5.734, 5.829, 19.19], [2.654, 8.37, 22.454], [4.513, 1.054, 19.878], [0.904, 0.454, 23.547], [4.71, 10.155, 18.399], [4.402, 7.277, 19.794], [9.215, 0.43, 19.556], [6.152, 9.798, 23.985], [2.441, 0.407, 19.512], [9.653, 4.55, 23.978], [2.725, 2.915, 20.308], [1.019, 8.432, 14.976], [1.188, 7.847, 17.957], [0.818, 7.272, 19.832], [6.154, 1.738, 23.918], [7.903, 4.238, 22.161], [6.15, 6.989, 23.926], [3.308, 5.064, 14.037], [7.044, 6.833, 12.943], [2.694, 9.556, 17.648], [9.668, 7.652, 15.272], [4.504, 6.664, 15.08], [3.93, 7.496, 17.847], [2.166, 3.708, 16.175], [2.897, 1.132, 16.313], [4.365, 0.872, 13.782], [9.329, 10.598, 17.261], [8.02, 3.808, 18.555], [7.682, 9.1, 18.03], [5.728, 8.556, 16.15], [5.832, 6.396, 16.986], [7.898, 1.498, 14.485], [2.192, 5.87, 17.249], [0.55, 2.345, 18.004], [9.137, 4.754, 11.331], [1.349, 2.022, 13.861], [7.462, 8.392, 14.324]]}, "notes_on_the_results": {"known_limit": "Where our DFT code holds a lanthanide's 4f shell in the core, it uses pslibrary's PAW files with an added f projector. That projector was set by agreement with VASP, so a repeat in VASP isn't wholly independent. "}, "run_times": ["melt and quench of 2 cells with the learned potential PET-MAD, 64 runs (164 atoms): 3,601 to 6,739 s each on 4 vCPUs (AMD EPYC).", "r²SCAN relaxation in VASP, 128 runs (164 atoms): 1,107 to 6,938 s each on 16 vCPUs (AMD EPYC, Intel Xeon).", "HSE06 single point in VASP, 4 runs (164 atoms): 1,391 to 2,169 s each on 16 vCPUs (AMD EPYC, Intel Xeon)."]}